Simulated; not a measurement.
{"formula": "V2NiPd3", "space_group": "Pmm2", "property": "relaxed structure and formation energy", "method": {"name": "r²SCAN", "program": "dft", "known_error": "On magnetic metals in our tests, it missed measured formation enthalpies by 0.08 eV per atom and volumes by 2% on average. Its competing phases and elements may have used any of our builds. Put on one zero, their energies agreed within 0.13 meV per atom in nine of ten, but about one magnetic run in fifty ended in another state."}, "notes": ["A learned potential took the relaxation's first steps, and DFT finished it. No distortion of lower symmetry was looked for, except any that an order of spins or orbitals brings, so the crystal may be unstable against one.", "The hull is built from a list of measured and predicted phases of these elements, in the same method. Most of those were relaxed by a learned potential and then loosely by DFT, which in a few left the potential's cell as it was.", "In our tests the cohesive energies of 22 transition metals missed by 0.4 eV per atom on average, and a compound carries its elements' errors in proportion.", "The states at the Fermi level are averaged over about 0.1 eV.", "A label such as V1 counts that element's sites, in the structure's order.", "The formation energy is relative to bcc V, ferromagnetic fcc Ni and fcc Pd (ferromagnetic in r²SCAN, unlike the real metal; the moments lower that metal by about 10 meV per Pd atom).", "Our list of phases has no other structure of this formula, so none was compared.", "r²SCAN can give a metal moments that are too large, or that the real one lacks, and can choose the wrong order."], "caution": "Some of these results are doubtful; see the notes after them.", "values": {"formation_energy_eV_per_atom": -0.258, "energy_above_hull_meV_per_atom": 34, "cohesive_energy_eV_per_atom": 4.64, "band_gap_eV": 0.0, "states_at_fermi_level_per_eV_per_atom": 0.62, "unenhanced_sommerfeld_coefficient_mJ_per_K2_per_mol_of_atoms": 1.45, "density_g_per_cm3": 9.73, "volume_Å3_per_atom": 13.65, "magnetic_order": "antiferromagnetic", "kind_of_order_is_decided_in_this_method": true, "net_moment_μB_per_formula_unit": 0.0, "dimensions_of_bonding": 3, "is_polar": true, "nearest_neighbours_Å": {"V–Pd": 2.54, "Ni–Pd": 2.6, "V–Ni": 2.62}, "neighbours": {"V1": "1 Ni at 2.66 Å, 9 Pd (4 at 2.67, 4 at 2.68 and 1 at 2.89 Å) and 2 V at 2.70 Å [cuboctahedron]", "V2": "6 Pd (1 at 2.54, 4 at 2.66 and 1 at 2.87 Å), 4 Ni at 2.62 Å and 2 V at 2.70 Å [cuboctahedron]", "Ni": "5 Pd (1 at 2.60 and 4 at 2.63 Å), 5 V (4 at 2.62 and 1 at 2.66 Å) and 2 Ni at 2.70 Å [cuboctahedron]", "Pd1": "1 Ni at 2.60 Å, 5 V (4 at 2.66 and 1 at 2.89 Å) and 6 Pd (2 at 2.70 and 4 at 2.76 Å) [cuboctahedron]", "Pd2": "5 V (1 at 2.54 and 4 at 2.68 Å), 4 Ni at 2.63 Å and 3 Pd (2 at 2.70 and 1 at 2.74 Å) [cuboctahedron]", "Pd3": "5 V (4 at 2.67 and 1 at 2.87 Å) and 7 Pd (2 at 2.70, 1 at 2.74 and 4 at 2.76 Å) [cuboctahedron]"}, "lowest_mixture_of_other_formulas": [{"formula": "VPd2", "space_group": "Immm", "share_of_atoms": 0.75, "formation_energy_eV_per_atom": -0.314, "structure_is_from": "the Materials Project"}, {"formula": "VNi2", "space_group": "Immm", "share_of_atoms": 0.25, "formation_energy_eV_per_atom": -0.226, "structure_is_from": "the Materials Project"}], "energy_above_that_mixture_meV_per_atom": 34}, "structure": {"cell": {"a": 2.703, "b": 3.718, "c": 8.153}, "sites": [["V", "1a", 0, 0, 0], ["V", "1d", 0.5, 0.5, 0.4809], ["Ni", "1a", 0, 0, 0.3261], ["Pd", "1a", 0, 0, 0.6449], ["Pd", "1d", 0.5, 0.5, 0.1691], ["Pd", "1d", 0.5, 0.5, 0.8325]], "relaxed_in": "r²SCAN", "before_relaxation": {"source": "a calculated one from the Open Quantum Materials Database", "space_group": "Pmm2", "cell": {"a": 2.712, "b": 3.693, "c": 8.208}, "sites": [["V", "1a", 0, 0, 0], ["V", "1d", 0.5, 0.5, 0.4804], ["Ni", "1a", 0, 0, 0.3285], ["Pd", "1a", 0, 0, 0.6443], ["Pd", "1d", 0.5, 0.5, 0.1673], ["Pd", "1d", 0.5, 0.5, 0.8361]]}}, "notes_on_the_results": {"notes": ["In its magnetic order, a distortion strains the crystal by up to 0.3%, which is averaged out in the structure that is given."]}, "run_times": {"relaxation_and_ground_state": ["The learned potential PET-OMat, first guess at the structure, which DFT may not use (6 atoms): 11 s on 4 vCPUs (Intel Xeon).", "r²SCAN single point (6 atoms, 120 k-points, spin-polarised): 2.6 min on 4 vCPUs (AMD EPYC).", "r²SCAN relaxation, 2 runs (spin-polarised, 6 steps): 14 s (6 atoms, 480 k-points) and 35 s (12 atoms, 256 k-points) on 16 vCPUs (AMD EPYC).", "r²SCAN single point, 7 runs (6 atoms): from 11 s (504 k-points, light settings) to 46 s (1,050 k-points, spin-polarised) on 4 vCPUs (AMD EPYC), summing to 2.8 min.", "r²SCAN single point, 10 runs (spin-polarised): from 17 s (12 atoms, 280 k-points, light settings) to 61 s (24 atoms, 144 k-points, light settings) on 16 vCPUs (AMD EPYC), summing to 4.8 min.", "r²SCAN single point with band energies (12 atoms, 528 k-points, bands at 409 k-points, spin-polarised): 90 s on 16 vCPUs (AMD EPYC).", "Together these used 2.3 vCPU-hours."]}}